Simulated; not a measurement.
{"formula": "Mn2(SO4)3", "space_group": "C2/c", "property": "refractive index and optical absorption", "method": {"name": "r²SCAN+U by independent particles, moved to HSE06's gap, without excitons, local fields, phonons or spin–orbit coupling", "program": "dft", "known_error": "We have no test on magnets, and in our tests on 54 other crystals with direct gaps over 1.2 eV, it missed the refractive index measured below the gap by 3% on average."}, "notes": ["The onsets share the error of HSE06's gap. In our tests on 44 magnetic insulators of 3d metals, HSE06 missed the measured gap, mostly an edge of absorption, by 0.7 eV on average, and was usually too wide.", "Coordinates of k are in the reciprocal axes of the conventional cell.", "The remaining notes are on the crystal's structure and ground state.", "In our tests on oxides, the gap in r²SCAN with a U missed measured ones by 0.5 eV on average, and was about as often too wide as too narrow.", "r²SCAN+U can choose the wrong magnetic order, or give one to a crystal that really has none."], "caution": "Some of these results are doubtful; see the notes after them.", "values": {"refractive_index_at_long_wavelengths": 1.83, "electronic_permittivity": 3.37, "refractive_index_at_589_nm": 1.93, "refractive_index_at_589_nm_by_polarisation": {"at 27° from c": 1.78, "along b": 1.99, "at 58° from a": 2.0}, "birefringence_at_long_wavelengths": 0.162, "birefringence_at_589_nm": 0.223, "abbe_number": 9.1, "onset_of_direct_absorption_at_1_per_μm_eV": 2.99, "onset_above_band_gap_eV": 0.15, "onset_of_direct_absorption_at_10_per_μm_eV": 3.19, "direct_absorption_at_589_nm_per_μm": 0, "efficiency_of_an_ideal_solar_cell_0.5_μm_thick_by_direct_absorption_percent": 4.7}, "structure": {"cell": {"a": 13.095, "b": 8.308, "c": 9.038, "beta": 120.29}, "sites": [["Mn", "8f", 0.1183, 0.2501, 0.0386], ["S", "4e", 0, 0.0288, 0.25], ["S", "8f", 0.1455, 0.3933, 0.6616], ["O", "8f", 0.02, 0.367, 0.6191], ["O", "8f", 0.0573, 0.1248, 0.1782], ["O", "8f", 0.0936, 0.0747, 0.8853], ["O", "8f", 0.1712, 0.3277, 0.5393], ["O", "8f", 0.1689, 0.4292, 0.1915], ["O", "8f", 0.2175, 0.3244, 0.8399]], "relaxed_in": "r²SCAN+U (U = 1.7 eV on Mn)", "starting_structure": "a calculated one from the Alexandria database"}, "ground_state": {"method": "r²SCAN+U", "program": "dft", "energy_above_hull_meV_per_atom": 42, "magnetic_order": "ferromagnetic"}, "notes_on_the_results": {"notes": ["Every transition is moved up by 1.44 eV, which makes the least direct gap 2.84 eV, as in HSE06. That is also its band gap.", "The transition across r²SCAN+U's least direct gap, at the zone-boundary point k = (1, 0, 0), is forbidden or nearly so: its Kane energy 2|p|²/m is under 0.01 eV. No transition at that point up to 3.0 eV higher has a mean Kane energy of 1 eV.", "The polarisations' onsets lie close together: their spread, from where one reaches 1 per μm to where all do, is 0.04 eV.", "Up to 10 eV, the mean ε₂, smoothed by 0.1 eV, has peaks of 3.3 at 3.8 eV, 1.1 at 4.9 eV, 2.0 at 6.1 eV and 1.1 at 8.4 eV.", "Sunlight (AM1.5G) offers 2.8 mA/cm² above the band gap of 2.84 eV, of which a film 500 nm thick on a mirror, with no reflection at its front, absorbs 2.0. With only the radiative loss of a perfect absorber with that gap, a film's efficiency would be 4.7%. That is as uncertain as the absorption near the edge.", "The shift exceeds the gap that it corrects, so the strength of the absorption near the edge is uncertain. Where that absorption is strong, the index is uncertain too, even at long wavelengths. In a magnet one shift for all transitions is crude, and those within an ion's own shell, which colour many such crystals, are missing.", "The remaining notes are on the crystal's structure and ground state.", "The crystal lies 42 meV per atom above another structure of this formula, one from the Materials Project in space group P2_1/c.", "The gap depends on the magnetic order: on the k-points of the final runs in r²SCAN+U, an order with opposed spins at +3.0 meV per Mn has a gap about 0.4 eV wider than the given order's."]}, "run_times": {"this_property": ["HSE06 single point with band energies (34 atoms, 18 k-points, bands at 4 k-points, spin-polarised): 48 s on 16 vCPUs (AMD EPYC).", "r²SCAN+U single point with independent-particle optics (34 atoms, 96 k-points, 48-point k-mesh for the optics, 243 bands, k·p interpolation between the k-points, spin-polarised): 67 s on 16 vCPUs (Intel Xeon).", "r²SCAN+U single point with independent-particle optics (34 atoms, 96 k-points, 1 k-point for the optics, 63 empty bands, spin-polarised): 55 s on 16 vCPUs (Intel Xeon).", "Together these used 45 vCPU-minutes."]}}